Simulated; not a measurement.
{"material": "Cd(0001) on LaScO₃(010) (orthorhombic perovskite structure)", "family": "metal films on oxides and halides", "design": {"metal": "Cd(0001)", "substrate": "LaScO3(010)"}, "interface": "Cd(0001) on LaScO₃(010) (orthorhombic perovskite structure)", "metal_structure": "hcp", "model": "A clean film on a clean face, at 0 K. It is strained to a common cell with at least six of its atoms to a layer, and never to a smaller one or a multiple of that, even where the two lattices match, so it usually meets the face at many different sites. The work of adhesion is the work to part them, or twice the metal's surface energy if that is less. The contact angle follows from it by the Young–Dupré equation.", "method": "r²SCAN+rVV10 with PAW at 450 eV, in the DFT code. The learned potential PET-MAD searched for the face's reconstruction and the film's placing, and DFT relaxed the lowest that it found, with the ceramic's lower half held and the film's outer layers rigid. There is no dipole correction. The ceramic's surface energy is that of the lowest reconstruction that PET-MAD found in short searches of the face's smallest cell and of larger ones, by r²SCAN+rVV10, with its own PAW datasets and a smooth cutoff centred on 540 eV. It was relaxed on the slab's top, and the underside's share was taken off, so that the value is for a slab with it on both faces. A longer search might lower it. Each material's crystal, the ceramic's surface energy, the metal's and an insulator's band edges were calculated once beforehand, and aren't among this design's timed runs. The crystals and edges are from the DFT code, and a surface energy whose method isn't given above is from the DFT code.", "check_against_measurements": {"summary": "The work of adhesion was compared with published wetting, mostly read at second hand (Harding 1970, Ogino 1973, Li 1992, Gladkikh 2015, and others). Nearly all is of liquid drops, whose works were divided by 0.78, the median ratio of the liquids' measured tensions to the calculated surface energies. On 46 pairs, changes were 0.73 J/m² off, against 0.84 for predicting none, but changes of substrate alone were no better than predicting none, and Fe, Co and Ni on silica came out about 1 J/m² too low. So the least change is supported only for a change of metal. A single contact angle, fitted to all pairs, does better, at 0.60. Pairs that reacted in the laboratory were left out, though some are allowed here, such as Ti on MgO. The angle was not scored, and the height and the barrier are unchecked. Three pairs that were found later, on Y₂O₃ and BaTiO₃, were missed by 0.4 to 0.6 J/m², and leave those figures nearly as they are. Only 16 of the listed crystals were compared, so the rest are unchecked, as are films of Sb, Bi and compounds.", "properties": {"work of adhesion": {"bar": "missed, with an error in a change of 0.73 J/m² where at most 0.45 was allowed, and 73% of signs right where 80% were needed", "least_change_taken_as_resolved": "0.8 J/m²"}}, "failed": {"a work of adhesion's change between two substrates": "an error in a change of 0.68 J/m², against a bar of 0.45 and 0.60 for predicting no change"}}, "warnings": ["This face is polar, so half of its outermost plane was moved to the slab's other side. A real one may be compensated otherwise."], "caution": "Some of these results are doubtful; see the notes after them.", "work_of_adhesion_J_per_m2": null, "work_to_part_J_per_m2": null, "work_to_part_before_sides_relax_J_per_m2": null, "work_to_part_by_PET_MAD_J_per_m2": null, "given_back_as_sides_relax_J_per_m2": null, "contact_angle_degrees": null, "metal_surface_energy_J_per_m2": 0.46, "ceramic_surface_energy_mean_of_both_faces_J_per_m2": 1.75, "first_layer_above_highest_ceramic_atom_angstrom": null, "first_layer_to_nearest_ceramic_atom": null, "in_the_top_angstrom_of_a_cell_of_the_bare_face": "1 Sc and 2 O, for the reconstruction under the film", "area_angstrom2": 98.2, "film_principal_strains": [0.0462, -0.0545], "angle_as_laid_between_film_shortest_in_plane_bond_and_face_shortest_repeat_degrees": 8.3, "k_mesh": [3, 2, 1], "electron_barrier_with_HSE06_edges_eV": null, "ceramic_HSE06_gap_on_its_mesh_eV": 5.86, "barrier_range_over_the_middle_atoms_eV": null, "barrier_definition": "The bulk's HSE06 conduction edge, lined up on the electrostatic potential at the slab's middle atoms, less the slab's r²SCAN+rVV10 Fermi level. The range is the span of those atoms' line-ups. That span is between single sites of a thin, relaxed slab, and isn't the mean's error. In 173 test designs the innermost atoms alone moved the mean by at most about 0.25 eV.", "bulk_HSE06_and_r2SCAN_edges_seconds_on_16_CPUs": 309, "crystals": ["LaScO₃ is indexed in Pnma, with a = 5.776 Å, b = 8.071 Å, c = 5.665 Å, as DFT relaxed it. It started from the Crystallography Open Database's entry 1532823, which PET-MAD relaxed first."], "structure_relaxed_by_PET_MAD": {"cell_angstrom": [[5.665, 5.776, 0.0], [-11.329, 5.776, 0.0], [0.0, 0.0, 37.969]], "elements": ["Sc", "Sc", "Sc", "O", "O", "O", "O", "O", "O", "La", "La", "La", "La", "La", "La", "O", "O", "O", "O", "O", "O", "O", "O", "O", "O", "O", "O", "Sc", "Sc", "Sc", "Sc", "Sc", "Sc", "O", "O", "O", "O", "O", "O", "La", "La", "La", "La", "La", "La", "O", "O", "O", "O", "O", "O", "O", "O", "O", "O", "O", "O", "Sc", "Sc", "Sc", "Sc", "Sc", "Sc", "O", "O", "O", "O", "O", "O", "La", "La", "La", "La", "La", "La", "O", "O", "O", "O", "O", "O", "O", "O", "O", "O", "O", "O", "Sc", "Sc", "Sc", "Sc", "Sc", "Sc", "O", "O", "O", "O", "O", "O", "La", "La", "La", "La", "La", "La", "O", "O", "O", "O", "O", "O", "O", "O", "O", "O", "O", "O", "Sc", "Sc", "Sc", "Cd", "Cd", "Cd", "Cd", "Cd", "Cd", "Cd", "Cd", "Cd", "Cd", "Cd", "Cd", "Cd", "Cd", "Cd", "Cd", "Cd", "Cd", "Cd", "Cd", "Cd", "Cd", "Cd", "Cd", "Cd", "Cd", "Cd", "Cd", "Cd", "Cd", "Cd", "Cd", "Cd", "Cd", "Cd", "Cd", "Cd", "Cd", "Cd", "Cd", "Cd", "Cd", "Cd", "Cd", "Cd", "Cd", "Cd", "Cd", "Cd", "Cd", "Cd", "Cd"], "positions_angstrom": [[-2.924, 8.755, 5.5], [2.74, 2.979, 5.5], [-2.924, 2.979, 5.5], [-4.271, 7.543, 5.837], [1.393, 1.767, 5.837], [1.393, 7.543, 5.837], [-3.883, 10.283, 5.894], [1.782, 4.508, 5.894], [-3.883, 4.508, 5.894], [-2.969, 6.034, 7.429], [-8.633, 6.034, 7.429], [2.696, 6.034, 7.429], [-5.485, 9.017, 7.424], [0.179, 3.242, 7.424], [-5.485, 3.242, 7.424], [-2.118, 8.45, 7.278], [-7.783, 8.45, 7.278], [-2.118, 2.675, 7.278], [-6.37, 5.476, 7.501], [4.959, 5.476, 7.501], [-0.705, 5.476, 7.501], [-4.006, 10.343, 9.017], [1.659, 4.567, 9.017], [-4.006, 4.567, 9.017], [-4.473, 7.485, 8.992], [1.191, 1.709, 8.992], [1.191, 7.485, 8.992], [-2.798, 8.665, 9.463], [-8.462, 8.665, 9.463], [-2.798, 2.889, 9.463], [-5.719, 5.791, 9.402], [5.61, 5.791, 9.402], [-0.055, 5.791, 9.402], [-1.674, 6.984, 9.883], [-7.339, 6.984, 9.883], [-1.674, 1.208, 9.883], [-6.839, 4.072, 9.923], [-6.839, 9.847, 9.923], [-1.174, 4.072, 9.923], [-8.449, 5.53, 11.47], [2.88, 5.53, 11.47], [-2.785, 5.53, 11.47], [-0.055, 8.411, 11.471], [-5.719, 8.411, 11.471], [-0.055, 2.636, 11.471], [-3.376, 8.834, 11.447], [2.289, 3.058, 11.447], [-3.376, 3.058, 11.447], [-5.114, 5.961, 11.461], [-10.779, 5.961, 11.461], [0.55, 5.961, 11.461], [-6.822, 4.068, 13.063], [-6.822, 9.844, 13.063], [-1.158, 4.068, 13.063], [-1.675, 6.956, 13.063], [-7.339, 6.956, 13.063], [-1.675, 1.18, 13.063], [-5.665, 5.776, 13.481], [0.0, 0.0, 13.481], [-0.0, 5.776, 13.481], [-2.832, 8.664, 13.481], [2.832, 2.888, 13.481], [-2.832, 2.888, 13.481], [-4.495, 7.464, 13.933], [1.17, 1.687, 13.936], [1.169, 7.464, 13.933], [-4.001, 10.351, 13.923], [1.665, 4.576, 13.921], [-4.0, 4.577, 13.921], [-2.893, 6.023, 15.486], [-8.558, 6.02, 15.489], [2.772, 6.022, 15.486], [-5.611, 8.9, 15.491], [0.055, 3.129, 15.491], [-5.614, 3.129, 15.49], [-2.283, 8.463, 15.518], [-7.946, 8.458, 15.518], [-2.276, 2.684, 15.511], [-6.214, 5.582, 15.522], [5.12, 5.577, 15.525], [-0.545, 5.581, 15.521], [-3.995, 10.372, 17.117], [1.673, 4.596, 17.104], [-3.995, 4.599, 17.101], [-4.507, 7.464, 17.113], [1.155, 1.687, 17.124], [1.159, 7.464, 17.109], [-2.86, 8.654, 17.551], [2.805, 2.879, 17.55], [-2.857, 2.882, 17.539], [-5.655, 5.777, 17.513], [-11.32, 5.773, 17.511], [0.016, 5.775, 17.51], [-1.638, 6.975, 17.959], [-7.309, 6.975, 17.963], [-1.639, 1.199, 17.96], [-6.842, 4.102, 17.946], [-6.84, 9.877, 17.952], [-1.168, 4.1, 17.94], [-8.4, 5.498, 19.514], [2.944, 5.486, 19.508], [-2.735, 5.493, 19.502], [-0.101, 8.436, 19.509], [-5.782, 8.434, 19.53], [-0.104, 2.647, 19.506], [-3.465, 8.871, 19.553], [2.201, 3.108, 19.545], [-3.459, 3.121, 19.518], [-5.033, 5.946, 19.687], [-10.7, 5.948, 19.714], [0.653, 5.94, 19.685], [-6.896, 4.183, 20.992], [-6.877, 9.952, 21.024], [-1.213, 4.168, 21.005], [-1.452, 7.005, 21.002], [-7.141, 7.027, 21.028], [-1.502, 1.248, 21.033], [-5.856, 5.684, 21.531], [5.455, 5.708, 21.561], [-0.167, 5.674, 21.523], [-6.476, 11.704, 24.568], [-8.539, 8.59, 21.914], [-3.516, 12.014, 23.75], [-8.535, 14.379, 21.846], [-9.122, 11.045, 23.737], [-5.352, 14.434, 23.907], [-10.494, 14.015, 23.744], [-12.015, 11.54, 24.5], [-12.942, 15.49, 24.24], [-14.197, 14.26, 21.833], [-9.176, 17.206, 23.598], [-16.028, 14.965, 23.871], [-17.594, 12.548, 24.423], [-6.453, 13.464, 27.016], [-7.771, 10.679, 27.031], [-3.214, 13.866, 26.137], [-8.192, 15.482, 25.886], [-9.457, 12.918, 26.59], [-10.719, 10.214, 26.919], [-11.165, 15.179, 26.634], [-12.497, 12.491, 27.175], [-12.934, 17.416, 27.119], [-14.276, 14.672, 26.743], [-15.469, 11.986, 26.888], [-4.571, 11.269, 26.927], [-17.22, 14.362, 26.695], [-6.187, 11.794, 29.684], [-7.494, 9.128, 29.684], [-3.137, 12.238, 29.684], [-7.93, 14.016, 29.684], [-9.237, 11.35, 29.684], [-4.88, 14.46, 29.684], [-10.98, 13.571, 29.684], [-12.287, 10.906, 29.684], [-12.723, 15.793, 29.684], [-14.03, 13.127, 29.684], [-9.673, 16.237, 29.684], [-15.773, 15.348, 29.684], [-17.08, 12.683, 29.684], [-6.332, 13.423, 32.469], [-7.639, 10.758, 32.469], [-3.282, 13.868, 32.469], [-8.075, 15.645, 32.469], [-9.382, 12.979, 32.469], [-10.689, 10.313, 32.469], [-11.125, 15.2, 32.469], [-12.432, 12.535, 32.469], [-12.868, 17.422, 32.469], [-14.175, 14.756, 32.469], [-15.482, 12.09, 32.469], [-4.589, 11.202, 32.469], [-17.226, 14.312, 32.469]]}, "structure_relaxed_by_DFT": {"cell_angstrom": [[5.665, 5.776, 0.0], [-11.329, 5.776, 0.0], [0.0, 0.0, 37.969]], "elements": ["Sc", "Sc", "Sc", "O", "O", "O", "O", "O", "O", "La", "La", "La", "La", "La", "La", "O", "O", "O", "O", "O", "O", "O", "O", "O", "O", "O", "O", "Sc", "Sc", "Sc", "Sc", "Sc", "Sc", "O", "O", "O", "O", "O", "O", "La", "La", "La", "La", "La", "La", "O", "O", "O", "O", "O", "O", "O", "O", "O", "O", "O", "O", "Sc", "Sc", "Sc", "Sc", "Sc", "Sc", "O", "O", "O", "O", "O", "O", "La", "La", "La", "La", "La", "La", "O", "O", "O", "O", "O", "O", "O", "O", "O", "O", "O", "O", "Sc", "Sc", "Sc", "Sc", "Sc", "Sc", "O", "O", "O", "O", "O", "O", "La", "La", "La", "La", "La", "La", "O", "O", "O", "O", "O", "O", "O", "O", "O", "O", "O", "O", "Sc", "Sc", "Sc", "Cd", "Cd", "Cd", "Cd", "Cd", "Cd", "Cd", "Cd", "Cd", "Cd", "Cd", "Cd", "Cd", "Cd", "Cd", "Cd", "Cd", "Cd", "Cd", "Cd", "Cd", "Cd", "Cd", "Cd", "Cd", "Cd", "Cd", "Cd", "Cd", "Cd", "Cd", "Cd", "Cd", "Cd", "Cd", "Cd", "Cd", "Cd", "Cd", "Cd", "Cd", "Cd", "Cd", "Cd", "Cd", "Cd", "Cd", "Cd", "Cd", "Cd", "Cd", "Cd"], "positions_angstrom": [[-2.924, 8.755, 5.5], [2.74, 2.979, 5.5], [-2.924, 2.979, 5.5], [-4.271, 7.543, 5.837], [1.393, 1.767, 5.837], [1.393, 7.543, 5.837], [-3.883, 10.283, 5.894], [1.782, 4.508, 5.894], [-3.883, 4.508, 5.894], [-2.969, 6.034, 7.429], [-8.633, 6.034, 7.429], [2.696, 6.034, 7.429], [-5.485, 9.017, 7.424], [0.179, 3.242, 7.424], [-5.485, 3.242, 7.424], [-2.118, 8.45, 7.278], [-7.783, 8.45, 7.278], [-2.118, 2.675, 7.278], [-6.37, 5.476, 7.501], [4.959, 5.476, 7.501], [-0.705, 5.476, 7.501], [-4.006, 10.343, 9.017], [1.659, 4.567, 9.017], [-4.006, 4.567, 9.017], [-4.473, 7.485, 8.992], [1.191, 1.709, 8.992], [1.191, 7.485, 8.992], [-2.798, 8.665, 9.463], [-8.462, 8.665, 9.463], [-2.798, 2.889, 9.463], [-5.719, 5.791, 9.402], [5.61, 5.791, 9.402], [-0.055, 5.791, 9.402], [-1.674, 6.984, 9.883], [-7.339, 6.984, 9.883], [-1.674, 1.208, 9.883], [-6.839, 4.072, 9.923], [-6.839, 9.847, 9.923], [-1.174, 4.072, 9.923], [-8.449, 5.53, 11.47], [2.88, 5.53, 11.47], [-2.785, 5.53, 11.47], [-0.055, 8.411, 11.471], [-5.719, 8.411, 11.471], [-0.055, 2.636, 11.471], [-3.376, 8.834, 11.447], [2.289, 3.058, 11.447], [-3.376, 3.058, 11.447], [-5.114, 5.961, 11.461], [-10.779, 5.961, 11.461], [0.55, 5.961, 11.461], [-6.822, 4.068, 13.063], [-6.822, 9.844, 13.063], [-1.158, 4.068, 13.063], [-1.675, 6.956, 13.063], [-7.339, 6.956, 13.063], [-1.675, 1.18, 13.063], [-5.665, 5.776, 13.481], [0.0, 0.0, 13.481], [0.0, 5.776, 13.481], [-2.832, 8.664, 13.481], [2.832, 2.888, 13.481], [-2.832, 2.888, 13.481], [-4.507, 7.486, 13.908], [1.158, 1.709, 13.911], [1.158, 7.485, 13.909], [-3.991, 10.371, 13.899], [1.675, 4.596, 13.897], [-3.991, 4.596, 13.898], [-2.885, 6.028, 15.495], [-8.552, 6.025, 15.498], [2.778, 6.028, 15.492], [-5.621, 8.906, 15.498], [0.048, 3.138, 15.499], [-5.623, 3.138, 15.497], [-2.297, 8.49, 15.509], [-7.959, 8.485, 15.51], [-2.287, 2.711, 15.503], [-6.207, 5.61, 15.517], [5.13, 5.603, 15.522], [-0.535, 5.608, 15.517], [-3.992, 10.382, 17.121], [1.674, 4.604, 17.102], [-3.998, 4.605, 17.097], [-4.512, 7.472, 17.114], [1.152, 1.696, 17.127], [1.157, 7.475, 17.111], [-2.866, 8.654, 17.555], [2.798, 2.881, 17.554], [-2.863, 2.889, 17.54], [-5.652, 5.781, 17.524], [-11.314, 5.774, 17.522], [0.019, 5.78, 17.521], [-1.646, 6.966, 17.93], [-7.32, 6.966, 17.937], [-1.645, 1.193, 17.93], [-6.844, 4.091, 17.917], [-6.842, 9.867, 17.926], [-1.171, 4.093, 17.91], [-8.41, 5.502, 19.504], [2.939, 5.506, 19.498], [-2.74, 5.506, 19.505], [-0.098, 8.444, 19.503], [-5.784, 8.436, 19.528], [-0.12, 2.648, 19.503], [-3.477, 8.85, 19.54], [2.184, 3.095, 19.539], [-3.461, 3.11, 19.511], [-5.05, 5.93, 19.665], [-10.712, 5.934, 19.708], [0.652, 5.941, 19.662], [-6.92, 4.188, 20.979], [-6.908, 9.969, 21.0], [-1.215, 4.186, 20.981], [-1.449, 7.005, 20.974], [-7.16, 7.026, 21.012], [-1.512, 1.256, 21.02], [-5.869, 5.686, 21.527], [5.436, 5.711, 21.572], [-0.156, 5.684, 21.519], [-6.34, 11.593, 24.561], [-8.58, 8.615, 21.851], [-3.412, 12.047, 23.728], [-8.558, 14.407, 21.852], [-9.016, 11.136, 23.659], [-5.24, 14.39, 23.796], [-10.598, 13.906, 23.719], [-11.962, 11.348, 24.466], [-12.894, 15.569, 24.225], [-14.187, 14.249, 21.841], [-9.075, 17.117, 23.436], [-15.973, 14.986, 23.853], [-17.455, 12.541, 24.392], [-6.508, 13.497, 26.889], [-7.769, 10.716, 26.934], [-3.23, 13.908, 26.171], [-8.27, 15.502, 25.855], [-9.511, 12.936, 26.626], [-10.728, 10.227, 26.906], [-11.198, 15.193, 26.644], [-12.539, 12.484, 27.048], [-12.928, 17.475, 27.038], [-14.256, 14.758, 26.76], [-15.474, 12.016, 26.848], [-4.573, 11.336, 26.954], [-17.205, 14.4, 26.646], [-6.185, 11.788, 29.552], [-7.492, 9.123, 29.552], [-3.135, 12.233, 29.552], [-7.928, 14.01, 29.552], [-9.236, 11.344, 29.552], [-4.878, 14.454, 29.552], [-10.978, 13.565, 29.552], [-12.286, 10.9, 29.552], [-12.721, 15.787, 29.552], [-14.029, 13.121, 29.552], [-9.671, 16.231, 29.552], [-15.772, 15.343, 29.552], [-17.079, 12.677, 29.552], [-6.331, 13.417, 32.337], [-7.638, 10.752, 32.337], [-3.28, 13.862, 32.337], [-8.073, 15.639, 32.337], [-9.381, 12.973, 32.337], [-10.688, 10.307, 32.337], [-11.124, 15.194, 32.337], [-12.431, 12.529, 32.337], [-12.867, 17.416, 32.337], [-14.174, 14.75, 32.337], [-15.481, 12.084, 32.337], [-4.588, 11.196, 32.337], [-17.224, 14.306, 32.337]]}, "notes_on_the_results": {"warnings": ["The first layer's atoms have moved sideways against one another by 0.6 Å in rms, so that layer has turned or rearranged under the rest of the film, and the results are for that structure.", "The first layer has been pulled out of shape. For 2 of its 13 Cd, the nearest atom of the film's other layers is 4.36 to 4.95 Å away, against 3.23 Å as it was laid. Parting the film just behind that layer wasn't calculated.", "The film wasn't laid on the reconstruction whose surface energy is given, but on a costlier one. On the lower one its height, its structure and any barrier could differ a good deal.", "In every placing that PET-MAD tried, some atom left its layer, so this interface is not abrupt."], "why_null": "Values of work_of_adhesion_J_per_m2, work_to_part_J_per_m2, work_to_part_before_sides_relax_J_per_m2, work_to_part_by_PET_MAD_J_per_m2, given_back_as_sides_relax_J_per_m2, contact_angle_degrees, electron_barrier_with_HSE06_edges_eV, barrier_range_over_the_middle_atoms_eV, first_layer_above_highest_ceramic_atom_angstrom and first_layer_to_nearest_ceramic_atom that aren't known to be sound are left out."}, "run_times": ["search of a film's placings with PET-MAD (172 atoms): 301 s on 16 vCPUs (AMD EPYC).", "r²SCAN+rVV10 relaxation of a slab, 6 runs (52 to 172 atoms): 115 to 1,051 s each on 16 vCPUs (AMD EPYC, Intel Xeon).", "r²SCAN+rVV10 levels of a slab (172 atoms): 200 s on 16 vCPUs (AMD EPYC)."]}